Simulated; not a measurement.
{"formula": "PtCu2Zn5", "space_group": "I4/mmm", "property": "orbital make-up of the electronic states", "method": {"name": "r²SCAN, with Löwdin's projections of the states", "program": "our DFT code", "known_error": "In our tests on 61 crystals, our DFT code and VASP agreed within 0.05 eV on a centre and 1 point on a share nine times in ten, but another choice of orbitals often changes a share by 10 to 60% of itself, and typically moves a centre by 0.1 eV, or by 0.3 for an early metal's d and 0.7 for a metal's p."}, "notes": ["Our DFT code projects the states on free atoms' orbitals, made orthogonal by Löwdin's method, and our own script averages over energy, so counts and shares are approximate.", "A shell's centre is the mean energy of the middle 80% of its filled states, over all its element's atoms, and its marks are the means around their 10% and 90% points. Its count includes its share of the bonds, so a formally empty shell has one too.", "In our tests against measurement (in arXiv:1505.05245 and arXiv:2007.11150), r²SCAN put the d states of Zn and Cd 1.6 to 3.2 eV too high.", "Energies are from the Fermi level, and states are counted down to −12 eV, or −17 for Zn 3d. A shell may have gaps between its marks, so its centre is a mean and needn't be a level. Weight in a distant band can pull a mark far out, and the centre too.", "Densities of states are of both spins, and are converged to about 5%, except beside narrow peaks and in dips. Those at the Fermi level are averaged over about 0.1 eV, so beside a steep edge they take in its tail.", "These states are calculated without spin–orbit coupling, which would split Pt 5d."], "caution": "Some of these results are doubtful; see the notes after them.", "values": {"filled_shells": {"Pt 5d": {"electrons_per_atom": 9.4, "centre_eV": -3.76, "lower_mark_eV": -6.3, "upper_mark_eV": -2.2}, "Cu 3d": {"electrons_per_atom": 9.8, "centre_eV": -3.5, "lower_mark_eV": -4.7, "upper_mark_eV": -2.7}, "Zn 3d": {"electrons_per_atom": 10.0, "centre_eV": -7.86, "lower_mark_eV": -8.5, "upper_mark_eV": -7.2}}, "states_at_the_fermi_level_per_eV_per_atom": 0.25, "mean_states_per_eV_per_atom_in_ranges_from_the_fermi_level": {"−1.5 to 0 eV": 0.28, "−0.3 to 0 eV": 0.27, "0 to 0.3 eV": 0.23, "0 to 1.5 eV": 0.21}, "shares_at_the_fermi_level_percent": {"Pt 5d": 10, "Cu 3d": 7, "Zn 3d": 2, "the rest": 82}, "states_at_the_fermi_level_per_eV_per_atom_of_its_element": {"Pt 5d": 0.2, "Cu 3d": 0.066, "Zn 3d": 0.007}}, "structure": {"cell": {"a": 3.879, "c": 14.054}, "sites": [["Pt", "2a", 0, 0, 0], ["Cu", "4e", 0, 0, 0.2496], ["Zn", "2b", 0, 0, 0.5], ["Zn", "8g", 0, 0.5, 0.1321]], "relaxed_in": "r²SCAN", "starting_structure": "a calculated one from the Alexandria database"}, "ground_state": {"method": "r²SCAN", "program": "our DFT code", "energy_above_hull_meV_per_atom": 20, "magnetic_order": "none"}, "notes_on_the_results": {"notes": ["Within 1.5 eV of the Fermi level the density of states, per eV and atom and averaged over about 0.1 eV, is highest (0.37) at the lower end of that range. Within 1.5 eV of the Fermi level it is lowest (0.18) at +1.45 eV.", "The rest of the states lies in shells that aren't named, such as most elements' outer s, or in no orbital, as between the atoms. At the Fermi level it is so large that the named shells are a poor description. Most metals' empty p shells aren't projected on, so their neighbours' counts and shares take in part of that weight."]}, "run_times": {"this_property": ["Our DFT code, r²SCAN single point with density of states (8 atoms, 10×10×10 k-mesh, 18×18×18 k-mesh for the density of states): 23 s on 16 vCPUs (AMD EPYC)."]}}